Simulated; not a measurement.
{"formula": "Ni2Mn3Sb(PO4)6", "space_group": "P1", "property": "relaxed structure and formation energy", "method": {"name": "r²SCAN+U (U = 2.4 eV on Ni and 1.7 eV on Mn)", "program": "dft", "known_error": "On oxides and halides with a U in our tests, it missed measured formation enthalpies by 0.03 eV per atom and volumes by 1% on average. Its competing phases and elements may have used any of our builds. Put on one zero, their energies agreed within 0.13 meV per atom in nine of ten, but about one magnetic run in fifty ended in another state."}, "notes": ["A learned potential took the relaxation's first steps, and DFT finished it. No distortion of lower symmetry was looked for, except any that an order of spins or orbitals brings, so the crystal may be unstable against one.", "The values with spin–orbit coupling rest on a further run, with no atom moved and the spins started along c. All the others leave it out.", "The hull is built from a list of measured and predicted phases of these elements, in the same method. Most of those were relaxed by a learned potential and then loosely by DFT, which in a few left the potential's cell as it was.", "The energies of the metals with a U, and of O₂, F₂ and Cl₂, each have a shift that is fitted to measured formation enthalpies.", "A label such as Ni1 counts that element's sites, in the structure's order.", "The formation energy is relative to Ni's fitted energy, Mn's fitted energy, rhombohedral Sb, black P (measured enthalpies usually start from red P or else from white P, which lies higher) and O₂'s fitted energy.", "In our tests on oxides, the gap in r²SCAN with a U missed measured ones by 0.5 eV on average, and was about as often too wide as too narrow.", "r²SCAN+U can choose the wrong magnetic order, or give one to a crystal that really has none.", "With a U, an order of the d orbitals can distort a crystal far more than it really does."], "caution": "Some of these results are doubtful; see the notes after them.", "values": {"formation_energy_eV_per_atom": -2.154, "energy_above_hull_meV_per_atom": 55, "band_gap_eV": 1.07, "gap_is_direct": false, "least_direct_gap_eV": 1.1, "density_g_per_cm3": 3.73, "volume_Å3_per_atom": 12.05, "magnetic_order": "ferrimagnetic", "kind_of_order_is_decided_in_this_method": false, "net_moment_μB_per_formula_unit": 4.0, "formation_energy_with_spin_orbit_eV_per_atom": -2.153, "band_gap_with_spin_orbit_eV": 1.07, "dimensions_of_bonding": 3, "is_polar": true, "nearest_neighbours_Å": {"P–O": 1.48, "Mn–O": 1.85, "Sb–O": 1.91, "Ni–O": 2.06}, "neighbours": {"Ni1": "6 O at 2.06 to 2.39 Å", "Ni2": "6 O at 2.09 to 2.17 Å", "Mn1, Mn2 and Mn3": "6 O at 1.85 to 2.24 Å [MnO₆ octahedron, uneven bonds, angles 76 to 104°]", "Sb": "6 O at 1.91 to 2.01 Å [SbO₆ octahedron, angles 79 to 100°]", "P1, P2, P3, P4, P5 and P6": "4 O at 1.48 to 1.62 Å", "O1, O5 and O9": "1 P at 1.56 Å and 1 Sb at 1.91 to 1.94 Å (P–O–Sb 150 to 156°)", "O2 and O7": "1 P at 1.61 to 1.62 Å, 1 Sb at 1.99 to 2.01 Å and 1 Ni at 2.11 to 2.21 Å", "O3, O6, O14, O19 and O23": "1 P at 1.52 to 1.55 Å, 1 Ni at 2.06 to 2.11 Å and 1 Mn at 2.01 to 2.24 Å", "O4, O8, O12, O13, O16, O17, O20, O21 and O24": "1 P at 1.48 to 1.52 Å and 1 Mn at 1.85 to 2.06 Å (P–O–Mn 144 to 158°)", "O10, O11, O15 and O18": "1 P at 1.55 to 1.56 Å, 1 Mn at 1.92 to 1.97 Å and 1 Ni at 2.09 to 2.17 Å", "O22": "1 P at 1.59 Å, 1 Sb at 1.99 Å (P–O–Sb 133°) and 1 Ni at 2.39 Å"}, "shortest_distances_of_other_pairs_Å": {"Ni–Mn": 2.84, "Ni–Sb": 3.04}, "lowest_mixture_of_other_formulas": [{"formula": "MnPO4", "space_group": "P2_1/c", "share_of_atoms": 0.5, "formation_energy_eV_per_atom": -2.34, "structure_is_by_analogy": true}, {"formula": "Ni2P2O7", "space_group": "P2_1/c", "share_of_atoms": 0.306, "formation_energy_eV_per_atom": -2.1, "structure_is_from": "the Materials Project"}, {"formula": "SbO(PO4)", "space_group": "C2/c", "share_of_atoms": 0.194, "formation_energy_eV_per_atom": -2.045, "structure_is_from": "the Materials Project"}], "energy_above_that_mixture_meV_per_atom": 55}, "structure": {"cell": {"a": 8.34, "b": 8.443, "c": 8.522, "alpha": 60.37, "beta": 89.67, "gamma": 60.93}, "sites": [["Ni", "1a", 0, 0, 0], ["Ni", "1a", 0.4971, 0.0199, 0.4849], ["Mn", "1a", 0.3591, 0.7325, 0.6312], ["Mn", "1a", 0.6394, 0.3058, 0.3433], ["Mn", "1a", 0.8469, 0.7385, 0.1235], ["Sb", "1a", 0.1399, 0.3042, 0.8425], ["P", "1a", 0.0354, 0.2365, 0.2355], ["P", "1a", 0.2568, 0.5213, 0.441], ["P", "1a", 0.4469, 0.8169, 0.9333], ["P", "1a", 0.5499, 0.2183, 0.0387], ["P", "1a", 0.7443, 0.5294, 0.5218], ["P", "1a", 0.9534, 0.8161, 0.735], ["O", "1a", 0.0048, 0.5817, 0.8111], ["O", "1a", 0.048, 0.1972, 0.068], ["O", "1a", 0.1008, 0.7009, 0.2501], ["O", "1a", 0.1091, 0.8426, 0.6608], ["O", "1a", 0.1873, 0.396, 0.599], ["O", "1a", 0.2353, 0.075, 0.3788], ["O", "1a", 0.2385, 0.0015, 0.9167], ["O", "1a", 0.3282, 0.6223, 0.4996], ["O", "1a", 0.3842, 0.1916, 0.0014], ["O", "1a", 0.4171, 0.3329, 0.4301], ["O", "1a", 0.4241, 0.8599, 0.7323], ["O", "1a", 0.4752, 0.6072, 0.0879], ["O", "1a", 0.5171, 0.43, 0.8844], ["O", "1a", 0.5602, 0.1801, 0.2363], ["O", "1a", 0.5838, 0.7085, 0.5419], ["O", "1a", 0.5916, 0.8643, 0.9599], ["O", "1a", 0.6881, 0.4015, 0.4883], ["O", "1a", 0.7454, 0.0328, 0.055], ["O", "1a", 0.7554, 0.9696, 0.5891], ["O", "1a", 0.8191, 0.6413, 0.3738], ["O", "1a", 0.881, 0.1975, 0.301], ["O", "1a", 0.904, 0.3483, 0.7245], ["O", "1a", 0.9477, 0.8447, 0.9014], ["O", "1a", 0.9784, 0.4671, 0.1576]], "relaxed_in": "r²SCAN+U (U = 2.4 eV on Ni and 1.7 eV on Mn)", "before_relaxation": {"source": "a calculated one from the Materials Project", "space_group": "R3", "cell": {"a": 8.672, "c": 20.754}, "sites": [["Ni", "3a", 0, 0, 0], ["Ni", "3a", 0, 0, 0.4941], ["Mn", "3a", 0, 0, 0.1395], ["Mn", "3a", 0, 0, 0.3505], ["Mn", "3a", 0, 0, 0.6374], ["Sb", "3a", 0, 0, 0.8519], ["P", "9b", 0.0047, 0.7065, 0.244], ["P", "9b", 0.0357, 0.3677, 0.4103], ["O", "9b", 0.0024, 0.7959, 0.306], ["O", "9b", 0.0062, 0.2013, 0.8069], ["O", "9b", 0.0134, 0.8365, 0.9183], ["O", "9b", 0.016, 0.1828, 0.4217], ["O", "9b", 0.1325, 0.6692, 0.8489], ["O", "9b", 0.1371, 0.4659, 0.3505], ["O", "9b", 0.1653, 0.6755, 0.2353], ["O", "9b", 0.1687, 0.4848, 0.7374]]}}, "notes_on_the_results": {"notes": ["The crystal's relaxation began in space group R3 with 36 atoms in the primitive cell, and didn't keep that symmetry.", "Through its 6 O, Ni1 shares faces with 1 Mn and 1 Sb, and corners with 6 P. Through its 6 O, Ni2 shares faces with 2 Mn, and corners with 6 P. Through its 6 O, each Mn shares a face with 1 Ni, and corners with 6 P. Through its 6 O, Sb shares a face with 1 Ni, and corners with 6 P. Through its 4 O, each P shares corners with 2 Ni, 3 Mn and 1 Sb.", "No other structure of this formula was found to lie lower.", "The magnetic order is undecided, since the lowest states are too close to rank with confidence.", "The gap depends on the order: in r²SCAN+U and on the same k-points, another state, with opposed spins and no net moment, has a gap that is 0.23 eV wider.", "Occupations of the d shells' natural orbitals, out of 1 for each spin, with U = 1.7 eV on Mn and 2.4 eV on Ni: Ni1, majority 1.00 × 5 and minority 1.00 × 2, 0.99, 0.11, 0.10; Ni2, majority 1.00 × 5 and minority 1.00 × 2, 0.99, 0.11, 0.10; Mn3, majority 1.00, 0.99 × 2, 0.98, 0.39 and minority 0.22, 0.15, 0.08, 0.07, 0.06; Mn2, majority 1.00, 0.99 × 3, 0.39 and minority 0.22, 0.14, 0.08, 0.07, 0.05. Other sites are left out.", "The electrons with a U may settle in several states, and this is the lowest that a search found in this cell. The orbitals with a U have less symmetry than the starting structure, and the atoms were free to follow.", "The band gap runs from the top of the valence bands at the zone-boundary point k = (0.5, 0, −0.5) in the majority spin to the bottom of the conduction bands at the zone-boundary point k = (0.5, 0, −0.5) in the other. The least direct gap within one spin lies at the zone-boundary point k = (0.5, 0, −0.5). Here k is in the reciprocal axes of the conventional cell."]}, "run_times": {"relaxation_and_ground_state": ["The learned potential PET-OMat, first guess at the structure, which DFT may not use (36 atoms): 15 s on 4 vCPUs (AMD EPYC).", "r²SCAN+U single point (36 atoms, 3×3×3 k-mesh, spin-polarised): 36 s on 16 vCPUs (AMD EPYC).", "r²SCAN+U search for the lowest filling of the orbitals, 3 runs (36 atoms, spin-polarised, light settings): from 59 s (8 k-points) to 22 min (9 k-points) on 4 vCPUs (AMD EPYC), summing to 28 min.", "r²SCAN+U single point, 59 runs (spin-polarised): from 20 s (72 atoms, 12 k-points, light settings) to 4.1 min (72 atoms, 72 k-points) on 16 vCPUs, summing to 41 min.", "r²SCAN+U relaxation, 2 runs (36 atoms, spin-polarised): 1.9 min (3×3×3 k-mesh, 12 steps) and 3.8 min (50 k-points, 15 steps) on 16 vCPUs (AMD EPYC).", "r²SCAN+U single point with band energies, 4 runs (36 atoms, spin-polarised): from 36 s (3×3×3 k-mesh, bands at 16 k-points) to 3.5 min (144 k-points, bands at 119 k-points) on 16 vCPUs (AMD EPYC), summing to 8.9 min.", "r²SCAN+U+SOC single point with band energies (36 atoms, 3×3×3 k-mesh, bands at 16 k-points): 2.0 min on 16 vCPUs (AMD EPYC).", "Together these used 17 vCPU-hours."]}}